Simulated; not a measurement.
{"formula": "TaCr", "space_group": "P6_3/mmc", "property": "plasma frequency and Fermi velocity", "method": {"name": "r²SCAN", "program": "The DFT code and BoltzTraP2 26.3.1", "known_error": "In our tests on 28 metals, its plasma frequencies missed the measured ones by 13% in the median and were mostly too high, most of all in the magnets Fe and FeSn, at 1.7 and 2.6 times the measured."}, "notes": ["BoltzTraP2 interpolated the bands from 732 irreducible k-points. The sums over the Fermi surface are at 300 K, without spin–orbit coupling. The plasma frequency is Drude's, unscreened. All electrons are taken to have one mean free path λ, which isn't calculated. Correlations that make electrons heavier are left out.", "These are the figures of the magnetic order that is given, and can change much with that order.", "The remaining notes are on the crystal's structure and ground state.", "r²SCAN puts the magnetic metals Cr, Fe and Co too low in energy beside many of their compounds, so one that has been made can seem unstable, most of all where that element is among its competing phases.", "r²SCAN can give a metal moments that are too large, or that the real one lacks, and can choose the wrong order."], "caution": "The crystal's structure or ground state is in some doubt; see the notes after the results.", "structure": {"cell": {"a": 4.987, "c": 16.713}, "sites": [["Ta", "4e", 0, 0, 0.0923], ["Ta", "4f", "1/3", "2/3", 0.1245], ["Ta", "4f", "1/3", "2/3", 0.6577], ["Cr", "6g", 0.5, 0, 0], ["Cr", "6h", 0.1581, 0.3162, 0.25]], "relaxed_in": "r²SCAN", "starting_structure": "a calculated one from the Open Quantum Materials Database"}, "values": {"plasma_frequency_eV": 3.12, "rms_fermi_velocity_1e5_m_per_s": 3.03, "resistivity_times_mean_free_path_1e-16_ohm_m2": 16.5, "lowest_plasma_frequency_eV": 2.58, "highest_plasma_frequency_eV": 3.35, "resistivity_times_mean_free_path_along_best_axis_1e-16_ohm_m2": 14.5, "resistivity_times_mean_free_path_along_worst_axis_1e-16_ohm_m2": 22.9, "spin_polarisation_of_current_percent": 0}, "ground_state": {"method": "r²SCAN", "program": "dft", "energy_above_hull_meV_per_atom": 104, "magnetic_order": "ferrimagnetic", "kind_of_order_is_decided_in_this_method": false}, "notes_on_the_results": {"notes": ["The plasma frequency is 3.35 eV in the ab plane and 2.58 along c, with a root mean square of 3.12.", "The resistivity times λ is 14.5 × 10⁻¹⁶ Ω m² in the ab plane and 22.9 along c, with a harmonic mean of 16.5.", "The mean plasma frequency is 2.20 eV for the majority spin and 2.21 eV for the minority spin, which add in squares. In these sums the two spins have 0.30 and 0.31 states per eV and atom, with root-mean-square velocities of 3.04 and 3.03 × 10⁵ m/s. With one relaxation time, the current's spin polarisation is 0%.", "The remaining notes are on the crystal's structure and ground state.", "The magnetic order is undecided, since the lowest states are too close to rank with confidence.", "In its magnetic order, a distortion shifts atoms by up to 0.01 Å, which is averaged out in the structure that is given."]}, "run_times": {"this_property": ["r²SCAN single point with band energies, 12 runs (24 atoms, 300 k-points, spin-polarised): from 1.8 min (bands at 112 k-points) to 8.7 min (bands at 244 k-points) on 16 vCPUs (Intel Xeon), summing to 40 min.", "BoltzTraP2, band interpolation and Boltzmann transport, 4 runs (24 atoms): from 7 s (30 bands, 62 irreducible k-points) to 12 s (30 bands, 732 irreducible k-points) on 4 vCPUs (AMD EPYC), summing to 35 s.", "Together these used 11 vCPU-hours."]}}